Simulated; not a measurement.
{"formula": "Sb8Se3S9", "space_group": "P-1", "property": "surface energy and band edges", "of": {"face": "(0 1 -1)", "termination": "2 S, with Se at 1.24 Å beneath it as cut"}, "method": {"name": "r²SCAN+rVV10 on a slab, with HSE06 for the band edges that are marked so", "program": "dft", "known_error": "In our tests on ten faces, ionisation energies were on average 0.4 eV off in HSE06 and 0.8 in r²SCAN, and up to 1.1 and 1.7 too low (MgO), and seven faces' affinities 0.3 and 0.4 eV off on average, and up to 0.9 and 1.2; the surface energy is untested."}, "notes": ["The band edges are the crystal's own, and leave out the face's states in the gap.", "Layers, chains or molecules can stay where the learned potential left them, with forces under the limit, so the outer atoms' moves are unsure.", "The cut isn't flat, but goes round some atoms.", "The cut breaks only long contacts, 6.4 Sb–S (3.07 to 3.23 Å) per nm², for the two new faces together.", "The slab is bare and stoichiometric. A learned potential (PET-OMat) chose its cut and starting positions, from which r²SCAN+rVV10 relaxed it, with its middle held. A reconstruction may have been missed.", "The values leave out spin–orbit coupling.", "The remaining notes are on the crystal's structure and ground state.", "The gap in r²SCAN+rVV10 is typically 20 to 30% too narrow, by our tests."], "structure": {"cell": {"a": 7.746, "b": 11.295, "c": 12.222, "alpha": 90.31, "beta": 108.35, "gamma": 90}, "sites": [["Sb", "2i", 0.0511, 0.4671, 0.3536], ["Sb", "2i", 0.113, 0.3342, 0.9701], ["Sb", "2i", 0.1396, 0.8228, 0.5312], ["Sb", "2i", 0.2049, 0.96, 0.1508], ["Sb", "2i", 0.3083, 0.0334, 0.8532], ["Sb", "2i", 0.3606, 0.168, 0.473], ["Sb", "2i", 0.3928, 0.6721, 0.0293], ["Sb", "2i", 0.4448, 0.5336, 0.6462], ["Se", "2i", 0.0186, 0.1958, 0.7832], ["Se", "2i", 0.0961, 0.8691, 0.944], ["Se", "2i", 0.2711, 0.3048, 0.2863], ["S", "2i", 0.0633, 0.0613, 0.3783], ["S", "2i", 0.1461, 0.3757, 0.5458], ["S", "2i", 0.187, 0.5591, 0.1204], ["S", "2i", 0.2284, 0.6893, 0.7044], ["S", "2i", 0.3143, 0.4431, 0.8739], ["S", "2i", 0.3492, 0.6203, 0.4515], ["S", "2i", 0.3983, 0.1231, 0.0468], ["S", "2i", 0.4345, 0.9414, 0.6212], ["S", "2i", 0.4776, 0.8063, 0.2051]], "relaxed_in": "r²SCAN+rVV10", "starting_structure": "an ordered model of a disordered alloy, made by putting other elements into a structure from the Materials Project or the Crystallography Open Database and relaxing it with the learned potential PET-OMat", "slab": {"atoms": 120, "thickness_A": 24.3, "surface_cell": {"a": 7.75, "b": 16.6, "gamma": 76.6}}}, "values": {"surface_energy_J_per_m2": 0.29, "ionisation_energy_eV": 6.0, "electron_affinity_eV": 4.68, "ionisation_energy_hse06_eV": 6.22, "electron_affinity_hse06_eV": 4.54, "gap_at_face_eV": 1.2, "filled_surface_states_above_valence_top_eV": 0.12, "tensile_surface_stress_averaged_over_directions_N_per_m": 0.2, "outer_atoms_move_out_from_slab_middle_A": {"S": -0.05}}, "ground_state": {"method": "r²SCAN+rVV10", "program": "dft", "energy_above_hull_meV_per_atom": 4, "magnetic_order": "none"}, "notes_on_the_results": {"notes": ["Another cut of this face gives 0.29 J/m²."]}, "run_times": {"this_property": ["The learned potential PET-OMat, first guess at the structure, which DFT may not use (40 atoms): 8 s on 4 vCPUs (AMD EPYC).", "The learned potential PET-OMat, screening and relaxations of candidate slabs, 4 runs: from 2.1 min (at most 128 atoms, 1 face) to 7.7 min (at most 128 atoms, 15 faces) on 16 vCPUs (Intel Xeon), summing to 16 min.", "r²SCAN+rVV10 single point, 16 runs: from 14 s (40 atoms, 18 k-points) to 98 s (120 atoms, 6 k-points, cell with vacuum) on 16 vCPUs (AMD EPYC), summing to 12 min.", "r²SCAN+rVV10 relaxation in a fixed cell, 8 runs (cell with vacuum): from 43 s (40 atoms, 6 k-points, 6 steps) to 1.9 min (80 atoms, 6 k-points, 7 steps) on 16 vCPUs (AMD EPYC), summing to 11 min.", "r²SCAN+rVV10 single point with band energies, 6 runs: from 14 s (40 atoms, 12 k-points, bands at 1 k-point) to 4.1 min (120 atoms, 6 k-points, bands at 17 k-points, cell with vacuum) on 16 vCPUs (AMD EPYC), summing to 14 min.", "HSE06 single point with band energies (40 atoms, 6 k-points, bands at 5 k-points): 65 s on 32 vCPUs (AMD EPYC).", "HSE06 single point (40 atoms, 4 k-points, cell with vacuum): 17 min on 16 vCPUs (AMD EPYC).", "HSE06 single point, 3 runs (80 atoms, 2 k-points, cell with vacuum): 21 to 44 min each on 32 vCPUs, summing to 87 min.", "Together these used 66 vCPU-hours.", "These runs were for 4 cuts of its faces together."]}}